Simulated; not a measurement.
{"formula": "Ba8PtAu2Zn", "space_group": "P2/m", "property": "Mössbauer parameters", "of": {"nucleus": "197Au"}, "method": {"name": "r²SCAN", "program": "dft", "known_error": "Those of linear gold(I) were 11 to 38% too small, and those of square-planar gold(III) up to 1.9 mm/s off, most of all where the measured one is near zero. These runs use the DFT code's usual PAW data, as the ground state did."}, "notes": ["The hyperfine field rests on the calculated magnetic order, leaves out its orbital and dipolar parts, which can be as large, and isn't given as a value. It has hardly been tested at this nucleus, and may be several times off.", "Spin–orbit coupling is left out, which can move the gradients at and beside Pt and Au. In our tests it moved some heavy elements' by next to nothing, and Bi's in Bi₂Se₃ by over half.", "The gradients are those of the magnetic state, whose order, uneven filling of the orbitals or slight distortion can give a site a gradient or an asymmetry that the structure's symmetry forbids.", "The line was fitted to shifts from −1.47 to +2.45 mm/s, so one outside that range may be further off."], "caution": "The crystal's structure or ground state is in some doubt; see the notes after the results.", "values": {"sites": {"Au": {"isomer_shift_mm_per_s": null, "quadrupole_splitting_mm_per_s": 0.25, "Vzz_1e21_V_per_m2": 2.28, "asymmetry": 0.57, "Vzz_axis": "along b", "contact_hyperfine_field_T": null}}}, "structure": {"cell": {"a": 7.697, "b": 9.738, "c": 7.828, "beta": 90.6}, "sites": [["Ba", "2m", 0.2791, 0, 0.6969], ["Ba", "2n", 0.2909, 0.5, 0.6835], ["Ba", "4o", 0.2089, 0.2327, 0.1861], ["Pt", "1a", 0, 0, 0], ["Au", "2l", 0.5, 0.2467, 0.5], ["Zn", "1b", 0, 0.5, 0]], "relaxed_in": "r²SCAN", "starting_structure": "a calculated one from the Alexandria database"}, "ground_state": {"method": "r²SCAN", "program": "dft", "energy_above_hull_meV_per_atom": 31, "magnetic_order": "ferromagnetic", "kind_of_order_is_decided_in_this_method": false}, "notes_on_the_results": {"notes": ["The parameters are for atoms at rest. Velocities are for the γ ray of 77.3 keV. The splitting has the sign of eQVzz, for the ground level's tabulated quadrupole moment Q of +547 mb (Stone, IAEA, INDC(NDS)-0833, 2021).", "At Au the isomer shift comes out as +8.57 mm/s.", "At Au, a coarser mesh of k-points changes the quadrupole splitting by 0.01 mm/s.", "At Au the calculation gives a contact hyperfine field of +19.4 T, counted as positive along the crystal's net spin moment.", "The isomer shift is against a source in Pt, from the density at the nucleus by a straight line that is fitted to the measured shifts of 12 sites. It misses those by nearly a fifth of their range, so the shift isn't given as a value.", "The remaining notes are on the crystal's structure and ground state.", "The magnetic order is undecided, since no order with opposed spins was tried. DFT often gives a metal weak moments that the real one lacks, so this one's may not be real."]}, "run_times": {"this_property": ["r²SCAN single point with electric field gradients (12 atoms, 336 k-points, spin-polarised): 6.5 min on 16 vCPUs (Intel Xeon).", "r²SCAN single point with electric field gradients on a coarser k-mesh as a check (12 atoms, 150 k-points, spin-polarised): 7.2 min on 16 vCPUs (Intel Xeon).", "Together these used 3.6 vCPU-hours."]}}